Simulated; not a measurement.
{"formula": "GaBO3", "space_group": "R-3c", "property": "the band gap in LAK, TASK, mTASK or HLE17, semilocal stand-ins for a hybrid", "method": {"name": "a meta-GGA made for gaps, starting from the crystal as relaxed in r²SCAN", "program": "VASP 6.6.1", "settings": {"functional": "TASK"}, "run_in": "TASK", "in_general": "Each meta-GGA is self-consistent on the ground state's structure and magnetic order, without spin–orbit coupling. Against measured gaps, our mean signed errors for s–p semiconductors and for insulators over 4.5 eV were: TASK +0.1 and −0.5 eV, mTASK +0.4 and +0.5, LAK −0.2 and −2.4, HLE17 −0.3 and −1.7, and r²SCAN −0.6 and −2.5. All were low for oxides with empty d shells, and TASK averaged −0.7 in oxides and fluorides. VASP gives the levels, and our own scripts find the band edges. Any check in GPAW calls Libxc through a wrapper of our own for LAK and HLE17, and makes some of its PAW files afresh."}, "values": {"band_gap_in_TASK_in_eV": 6.16, "excess_of_the_least_direct_gap_over_the_band_gap_in_TASK_in_eV": 0.02}, "structure": {"cell": {"a": 4.572, "c": 14.198}, "sites": [["Ga", "6b", 0, 0, 0], ["B", "6a", 0, 0, 0.25], ["O", "18e", 0.301, 0, 0.25]], "relaxed_in": "r²SCAN", "starting_structure": "a measured one from the Crystallography Open Database"}, "notes_on_the_results": {"notes": ["Band gap in TASK, by VASP, on the structure that r²SCAN gave: 6.16 eV, indirect, from a point near k = (0.28, 0.28, 0) to Γ. The least direct gap is 6.18 eV, at Γ. Here k is in the reciprocal axes of the conventional cell.", "Band gap in r²SCAN itself, by our DFT code in the ground state: 5.03 eV, direct, at Γ."]}, "run_times": {"this_calculation": ["VASP, TASK ground state and band-edge search (10 atoms, 100 k-points): 64 s on 16 vCPUs (AMD EPYC)."]}}